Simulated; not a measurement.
{"formula": "SrAu2S2", "space_group": "I4_1/amd", "property": "point defect", "of": {"defect": "F on S's site"}, "method": {"name": "r²SCAN+rVV10 supercell at one k-point, searched from several starting structures in PBEsol, corrected for its size, and set against HSE06's band edges", "program": "VASP 6.6.1, with our DFT code for the band edges and the permittivity, and pydefect 0.10.1 for the correction"}, "notes": ["Charges from +1 to −1 were calculated, in a supercell of 50 atoms whose images lie 11.6 Å apart. There, at one mean-value k-point, away from Γ, VASP relaxed eleven defect structures with PBEsol, and then, with r²SCAN+rVV10, the best at each charge that the defect held. A relaxation stops, often at its first step in the second functional, once it is predicted to gain under 4 meV more in the first or 8 meV in the second, and that gain is counted. One that runs out of steps may have up to 50 meV left. The size correction (after Kumagai and Oba) uses a static permittivity of 10.6 to 13.2 by axis.", "F₂ is taken as no richer than at 1000 K and 1 bar, and all else is at 0 K.", "The remaining notes are on the crystal's structure and ground state.", "The gap in r²SCAN+rVV10 is typically 20 to 30% too narrow, by our tests.", "With spin–orbit coupling a gap in r²SCAN+rVV10 is usually too narrow, so it needn't be nearer the real one than the gap without."], "caution": "Some of these results are doubtful; see the notes after them.", "structure": {"origin_choice": 2, "cell": {"a": 6.139, "c": 12.59}, "sites": [["Sr", "4a", 0, 0.75, 0.125], ["Au", "8d", 0, 0, 0.5], ["S", "8e", 0, 0.25, 0.1123]], "relaxed_in": "r²SCAN+rVV10", "starting_structure": "a calculated one, made by putting other elements into a structure from the Materials Project or the Crystallography Open Database and relaxing it with the learned potential PET-OMat"}, "values": {"host_band_gap_eV": 2.43, "stable_charges": [1, -1], "transition_levels": [{"charges": "+1/-1", "above_valence_band_eV": 0.71, "below_conduction_band_eV": 1.72}], "formation_energy_with_fermi_level_at_valence_band_top_eV": {"+1": 1.61, "0": 2.67, "-1": 3.02}, "formation_energy_with_fermi_level_in_mid_gap_eV": 1.81, "growth_for_these_energies": {"favours_the_defect": "most", "chemical_potentials_from_elements_at_0_K_eV": {"F": -4.12, "S": -0.18}, "in_equilibrium_with": ["the phases into which the crystal would decompose, in its place", "solid AuS from our own calculations", "solid SrS from the Materials Project", "solid SrAuSF from our own calculations"]}, "capture_of_a_carrier": {"charge_before": 1, "captures": "electron", "zero_phonon_line_eV": 1.37, "relaxation_energy_eV": 0.82, "mean_phonon_energy_meV": 21, "huang_rhys_factor": null, "classical_barrier_to_nonradiative_capture_eV": 0.09, "emission_peak_if_radiative_eV": 0.55, "emission_width_at_300_K_eV": 0.5}}, "ground_state": {"method": "r²SCAN+rVV10", "program": "our DFT code", "energy_above_hull_meV_per_atom": 6, "magnetic_order": "none"}, "notes_on_the_results": {"notes": ["Aligned by the mean electrostatic potential, HSE06's valence-band top lies 0.41 eV below r²SCAN+rVV10's, and its conduction-band bottom 0.22 eV above r²SCAN+rVV10's, whose gap is 1.79 eV with the supercell's settings. These values leave out spin–orbit coupling, which narrows the ground state's gap by 0.19 eV. Unless it is said below, a deep level stays put while those edges move, so its depth changes by that edge's shift.", "The level (+1/−1) takes more than one electron at once (negative U), and there the charge 0 lies 0.35 eV higher.", "At a charge of +1, it has 1 Au at 2.15 Å and 2 Sr at 2.42 to 2.51 Å, where S had 2 Au at 2.32 Å and 3 Sr at 2.99 to 3.07 Å (of which 1 Sr is now 4.01 Å away and 1 Au is now 3.38 Å away), and lies 0.9 Å off the site, and one Au atom has moved 1.2 Å off its site. At a charge of −1, it has 3 Sr at 2.36 to 2.41 Å, where S had 2 Au at 2.32 Å and 3 Sr at 2.99 to 3.07 Å (of which 2 Au are now 3.55 Å away), and lies 0.8 Å off the site, and 2 Sr atoms have moved 0.9 Å towards the defect's site.", "These energies put the crystal 6 meV per atom above its competing phases of other formulas, which is within the functional's error, so it is taken as level with them, which narrows the chemical potentials' range or fixes them.", "At a charge of +1 the defect can capture an electron from the conduction-band bottom, which frees 1.37 eV. The atoms then move, by 13.0 amu^½ Å in mass-weighted distance, and give 0.82 eV to phonons, so the emission peaks at 0.55 eV. Of that relaxation, 0.13 eV is the correction for the cell's size, mostly for the ions' polarisation beyond it. The motion and its forces are only those within the cell. By the forces that set off that motion, the phonons' mean energy is 21 meV, and so the Huang–Rhys factor is 39. That makes the band 0.31 eV wide at half its height in the cold, and 0.50 eV at 300 K. The two states' parabolas cross 0.09 eV up, which is the classical barrier to capture without light. Any error in HSE06's gap passes into these energies. This capture is at the level (+1/0), 1.06 eV above the valence-band top and 1.37 eV below the conduction-band bottom. That isn't among the levels above, since the state at a charge of 0 misses being stable by 0.35 eV where it comes nearest. In that state, with one unpaired electron and 60% of the atoms' spin on one Au and one S, it has 2 Sr at 2.28 to 2.32 Å, where S had 2 Au at 2.32 Å and 3 Sr at 2.99 to 3.07 Å (of which 1 Sr is now 3.76 Å away and 2 Au are now 2.94 to 3.31 Å away), and lies 1.0 Å off the site, and one Au atom has moved 1.1 Å off its site. Stiff modes rule the phonons' mean energy, and far softer ones the atoms' motion, so that Huang–Rhys factor can't be trusted. In our tests in GaN, this method's emission peaks were 0.15 to 0.9 eV too low.", "Only the nearest neighbours are listed, so longer bonds may be left out. HSE06 often makes so wide a gap too narrow, by a few tenths of an eV or, in the widest, by over 2 eV, so levels may lie further from one edge or both than is given, and one just inside the true gap may be missed. The edges' error also passes into the formation energies of charged states, and of those with a shallow or localised carrier."], "on_the_method": {"known_error": "Twenty donors' levels were 0.15 eV from measured ones on average, but the seven deeper than 0.1 eV were 0.4 off and the worst 1.4; formation energies were 0.5 eV off for Schottky and Frenkel pairs, nearly all in halides, and a like calculation of neutral oxygen vacancies was 0.8 eV off."}}, "run_times": {"this_property": ["Our DFT code, r²SCAN single point, 2 runs (10 atoms): 11 s (36 k-points) and 11 s (144 k-points) on 4 vCPUs (AMD EPYC).", "Our DFT code, r²SCAN single point with band energies, 2 runs (10 atoms, 36 k-points): 9 s (bands at 19 k-points) and 16 s (bands at 49 k-points) on 4 vCPUs (AMD EPYC).", "Our DFT code, HSE06 single point with band energies (10 atoms, 75 k-points, bands at 2 k-points): 58 s on 16 vCPUs (AMD EPYC).", "Our DFT code, r²SCAN single point with band energies (10 atoms, 75 k-points, bands at 4 k-points): 7 s on 4 vCPUs (AMD EPYC).", "Our DFT code, r²SCAN DFPT Γ-point phonons, permittivity and Born charges with their ground state (10 atoms, 75 k-points, further k-points of its own for the field's response): 44 s on 16 vCPUs (AMD EPYC).", "pydefect, finite-size charge corrections, 10 runs: 2 to 3 s each on 4 vCPUs (Intel Xeon), summing to 21 s.", "Its runs, timed or not, include those on the perfect crystal, and any on an element, but not those behind its hull of competing phases."]}}